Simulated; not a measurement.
{"formula": "MgRhIrSi", "space_group": "F-43m", "property": "band gap", "method": {"name": "HSE06, without phonons or spin–orbit coupling", "program": "dft", "known_error": "In our tests HSE06 closed several narrow gaps, of up to 0.3 eV, and an optical one of 0.75 eV. A zero can also be false where the real crystal has a lower symmetry."}, "structure": {"cell": {"a": 5.966}, "sites": [["Mg", "4a", 0, 0, 0], ["Rh", "4c", 0.25, 0.25, 0.25], ["Ir", "4d", 0.75, 0.75, 0.75], ["Si", "4b", 0.5, 0.5, 0.5]], "relaxed_in": "r²SCAN", "starting_structure": "a calculated one from the Alexandria database"}, "values": {"band_gap_eV": 0.0, "band_gap_with_spin_orbit_eV": null}, "ground_state": {"method": "r²SCAN", "program": "dft", "energy_above_hull_meV_per_atom": 38, "band_gap_eV": 0.0, "band_gap_with_spin_orbit_eV": 0.0, "magnetic_order": "none"}, "notes_on_the_results": {"notes": ["HSE06 with spin–orbit coupling wasn't run, since so plain a metal would have no gap with it either."]}, "run_times": {"this_property": ["HSE06 single point with band energies (4 atoms, 7×7×7 k-mesh, bands at 6 k-points): 11 s on 16 vCPUs (AMD EPYC)."]}}